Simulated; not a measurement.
{"formula": "Hf2Pt2CuZn", "space_group": "Ibam", "property": "Bader charges", "method": {"name": "r²SCAN, with Bader's analysis of the density", "program": "our DFT code", "known_error": "In our tests on over 100 crystals, our DFT code's and VASP's mean charges of an element differed by 0.01 e in the median, and by about 0.3 e at most, in perchlorates, where our DFT code's match a calculation with all the electrons."}, "notes": ["A Bader charge is not an oxidation state: in a salt it's usually smaller, and in an alloy it also counts how the atoms share the space.", "Our own script averages the atoms' charges, and gives any maximum of the density on a bond between two like atoms of a non-metal or metalloid to those atoms.", "Electrons between the atoms, as in an electride, count as an atom's unless the density has a maximum there.", "The values leave out spin–orbit coupling."], "values": {"mean_charges_e": {"Hf": 1.85, "Pt": -1.89, "Cu": -0.15, "Zn": 0.22}, "mean_basin_volumes_Å3": {"Hf": 13.2, "Pt": 24.2, "Cu": 14.0, "Zn": 12.8}}, "structure": {"cell": {"a": 5.404, "b": 14.193, "c": 5.302}, "sites": [["Hf", "8j", 0.2053, 0.1707, 0], ["Pt", "8j", 0.2126, 0.3624, 0], ["Cu", "4a", 0, 0, 0.25], ["Zn", "4b", 0.5, 0, 0.25]], "relaxed_in": "r²SCAN", "starting_structure": "a calculated one from the Alexandria database"}, "ground_state": {"method": "r²SCAN", "program": "our DFT code", "energy_above_hull_meV_per_atom": 55, "magnetic_order": "none"}, "run_times": {"this_property": ["Our DFT code, r²SCAN single point with Bader charges (12 atoms, 480 k-points): 15 s on 16 vCPUs (AMD EPYC)."]}}